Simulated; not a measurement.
{"series": "The ions of MoCl₄₋ₙ(OMe)ₙ, in the gas", "what_changes": "the number of Cl ligands that OMe replaces, n", "about": "These values are gathered from the members' own records, and the series may have further members that aren't given here. A pair of members is compared in the methods that have both. The methods disagree on it if two put it in opposite orders, each by more than any stated margin, and it's otherwise too close to tell if one is within that margin. Signs are counted likewise. A percentage is null where the mean size is within the margin. Agreement between methods doesn't show that they're right.", "quantities": [{"quantity": "the vertical ionisation energy, in eV", "methods_and_checks": ["Single points in PySCF, in a triple-zeta basis with diffuse functions (quadruple zeta for CCSD(T)), on ωB97X-D3(BJ) structures, with a shared spin–orbit shift and, unless the value is vertical, zero-point energy. A member may never have been made. The check that follows covers only the members that are marked as within it. On 24 measured vertical ionisation energies of transition metals' compounds (d⁰ and d¹⁰ halides and oxides, metallocenes and two carbonyls), ωB97M-V is off by a mean of 0.22 eV (2.3%), which passes the limit of 5% that was set beforehand, as do its trends."], "members": [{"member": "MoCl4", "ωB97M-V": 9.15, "PBE0-D3(BJ)": 8.98, "r²SCAN-D4": 8.7, "B2GP-PLYP-D3(BJ)": 8.69, "CCSD(T)": 8.89}, {"member": "MoCl3(OMe)", "ωB97M-V": 8.59, "PBE0-D3(BJ)": 8.38, "r²SCAN-D4": 8.07, "B2GP-PLYP-D3(BJ)": 8.11, "CCSD(T)": 8.31}, {"member": "Mo(OMe)4", "note": "The methods disagree on the spin of Mo(OMe)4: the triplet is lower in PBE0-D3(BJ) and r²SCAN-D4, by up to 0.09 eV. The relaxed Mo(OMe)4 is taken as the singlet in every method. ωB97M-V lies 0.37 eV outside the other functionals' range for this value, so the main value is unsure. In smaller compounds of transition metals where it did so, CCSD(T) usually lay towards the others.", "ωB97M-V": 6.77, "PBE0-D3(BJ)": 6.4, "r²SCAN-D4": 6.11, "B2GP-PLYP-D3(BJ)": 6.31}], "agreement": {"margin": 0.05, "all methods": {"on_each_member's_sign": {"agree": 3, "disagree": 0}, "on_each_pair's_order": {"agree": 3, "disagree": 0}}, "PBE0-D3(BJ) against ωB97M-V": {"on_each_member's_sign": {"agree": 3, "disagree": 0}, "on_each_pair's_order": {"agree": 3, "disagree": 0}, "mean_difference": -0.25, "mean_absolute_difference_as_percent_of_the_mean_size": 3.1, "mean_absolute_difference_in_changes_between_members_as_percent_of_their_mean_size": 8.4}, "r²SCAN-D4 against ωB97M-V": {"on_each_member's_sign": {"agree": 3, "disagree": 0}, "on_each_pair's_order": {"agree": 3, "disagree": 0}, "mean_difference": -0.543, "mean_absolute_difference_as_percent_of_the_mean_size": 6.7, "mean_absolute_difference_in_changes_between_members_as_percent_of_their_mean_size": 8.8}, "B2GP-PLYP-D3(BJ) against ωB97M-V": {"on_each_member's_sign": {"agree": 3, "disagree": 0}, "on_each_pair's_order": {"agree": 3, "disagree": 0}, "mean_difference": -0.467, "mean_absolute_difference_as_percent_of_the_mean_size": 5.7, "mean_absolute_difference_in_changes_between_members_as_percent_of_their_mean_size": 0.8}, "CCSD(T) against ωB97M-V": {"on_each_member's_sign": {"agree": 2, "disagree": 0}, "on_each_pair's_order": {"agree": 1, "disagree": 0}, "mean_difference": -0.27, "mean_absolute_difference_as_percent_of_the_mean_size": 3.0, "mean_absolute_difference_in_changes_between_members_as_percent_of_their_mean_size": 3.6}}}, {"quantity": "the adiabatic ionisation energy, in eV", "methods_and_checks": ["Single points in PySCF, in a triple-zeta basis with diffuse functions (quadruple zeta for CCSD(T)), on ωB97X-D3(BJ) structures, with a shared spin–orbit shift and, unless the value is vertical, zero-point energy. A member may never have been made. Each ion has the lowest form that any start reached. Other isomers weren't searched for, and may lie lower. The check that follows covers only the members that are marked as within it. On 23 measured adiabatic ionisation energies of transition metals' compounds (small oxides, carbonyls, Cp compounds and three monofluorides), ωB97M-V is off by a mean of 0.22 eV (2.9%), which passes the limit of 5% that was set beforehand, as do its trends."], "members": [{"member": "MoCl4", "ωB97M-V": 8.97, "PBE0-D3(BJ)": 8.8, "r²SCAN-D4": 8.61, "B2GP-PLYP-D3(BJ)": 8.61, "CCSD(T)": 8.79}, {"member": "MoCl3(OMe)", "ωB97M-V": 8.21, "PBE0-D3(BJ)": 8.04, "r²SCAN-D4": 7.84, "B2GP-PLYP-D3(BJ)": 7.84, "CCSD(T)": 8.02}, {"member": "Mo(OMe)4", "note": "The methods disagree on the spin of Mo(OMe)4: the triplet is lower in PBE0-D3(BJ) and r²SCAN-D4, by up to 0.09 eV. The relaxed Mo(OMe)4 is taken as the singlet in every method.", "ωB97M-V": 6.22, "PBE0-D3(BJ)": 5.95, "r²SCAN-D4": 5.83, "B2GP-PLYP-D3(BJ)": 5.89}], "agreement": {"margin": 0.05, "all methods": {"on_each_member's_sign": {"agree": 3, "disagree": 0}, "on_each_pair's_order": {"agree": 3, "disagree": 0}}, "PBE0-D3(BJ) against ωB97M-V": {"on_each_member's_sign": {"agree": 3, "disagree": 0}, "on_each_pair's_order": {"agree": 3, "disagree": 0}, "mean_difference": -0.203, "mean_absolute_difference_as_percent_of_the_mean_size": 2.6, "mean_absolute_difference_in_changes_between_members_as_percent_of_their_mean_size": 3.6}, "r²SCAN-D4 against ωB97M-V": {"on_each_member's_sign": {"agree": 3, "disagree": 0}, "on_each_pair's_order": {"agree": 3, "disagree": 0}, "mean_difference": -0.373, "mean_absolute_difference_as_percent_of_the_mean_size": 4.8, "mean_absolute_difference_in_changes_between_members_as_percent_of_their_mean_size": 1.1}, "B2GP-PLYP-D3(BJ) against ωB97M-V": {"on_each_member's_sign": {"agree": 3, "disagree": 0}, "on_each_pair's_order": {"agree": 3, "disagree": 0}, "mean_difference": -0.353, "mean_absolute_difference_as_percent_of_the_mean_size": 4.5, "mean_absolute_difference_in_changes_between_members_as_percent_of_their_mean_size": 1.5}, "CCSD(T) against ωB97M-V": {"on_each_member's_sign": {"agree": 2, "disagree": 0}, "on_each_pair's_order": {"agree": 1, "disagree": 0}, "mean_difference": -0.185, "mean_absolute_difference_as_percent_of_the_mean_size": 2.2, "mean_absolute_difference_in_changes_between_members_as_percent_of_their_mean_size": 1.3}}}, {"quantity": "the adiabatic electron affinity, in eV", "methods_and_checks": ["Single points in PySCF, in a triple-zeta basis with diffuse functions (quadruple zeta for CCSD(T)), on ωB97X-D3(BJ) structures, with a shared spin–orbit shift and, unless the value is vertical, zero-point energy. A member may never have been made. Each ion has the lowest form that any start reached. Other isomers weren't searched for, and may lie lower. The check that follows covers only the members that are marked as within it. On 36 measured adiabatic electron affinities of transition metals' compounds (mostly oxides and carbonyls, with only two halides), ωB97M-V is off by a mean of 0.20 eV (9.8%), which passes the limit of 12% that was set beforehand, as do its trends."], "members": [{"member": "MoCl4", "ωB97M-V": 2.92, "PBE0-D3(BJ)": 2.69, "r²SCAN-D4": 2.51, "B2GP-PLYP-D3(BJ)": 2.66, "CCSD(T)": 2.83}, {"member": "MoCl3(OMe)", "ωB97M-V": 2.48, "PBE0-D3(BJ)": 2.28, "r²SCAN-D4": 2.16, "B2GP-PLYP-D3(BJ)": 2.24, "CCSD(T)": 2.4}, {"member": "Mo(OMe)4", "note": "The methods disagree on the spin of Mo(OMe)4: the triplet is lower in PBE0-D3(BJ) and r²SCAN-D4, by up to 0.09 eV. The relaxed Mo(OMe)4 is taken as the singlet in every method. The doublet of Mo(OMe)4⁻ lies too close to its quartet to be sure of its spin.", "ωB97M-V": 0.88, "PBE0-D3(BJ)": 0.9, "r²SCAN-D4": 0.78, "B2GP-PLYP-D3(BJ)": 0.67}], "agreement": {"margin": 0.05, "all methods": {"on_each_member's_sign": {"agree": 3, "disagree": 0}, "on_each_pair's_order": {"agree": 3, "disagree": 0}}, "PBE0-D3(BJ) against ωB97M-V": {"on_each_member's_sign": {"agree": 3, "disagree": 0}, "on_each_pair's_order": {"agree": 3, "disagree": 0}, "mean_difference": -0.137, "mean_absolute_difference_as_percent_of_the_mean_size": 7.2, "mean_absolute_difference_in_changes_between_members_as_percent_of_their_mean_size": 12.3}, "r²SCAN-D4 against ωB97M-V": {"on_each_member's_sign": {"agree": 3, "disagree": 0}, "on_each_pair's_order": {"agree": 3, "disagree": 0}, "mean_difference": -0.277, "mean_absolute_difference_as_percent_of_the_mean_size": 13.2, "mean_absolute_difference_in_changes_between_members_as_percent_of_their_mean_size": 15.2}, "B2GP-PLYP-D3(BJ) against ωB97M-V": {"on_each_member's_sign": {"agree": 3, "disagree": 0}, "on_each_pair's_order": {"agree": 3, "disagree": 0}, "mean_difference": -0.237, "mean_absolute_difference_as_percent_of_the_mean_size": 11.3, "mean_absolute_difference_in_changes_between_members_as_percent_of_their_mean_size": 2.5}, "CCSD(T) against ωB97M-V": {"on_each_member's_sign": {"agree": 2, "disagree": 0}, "on_each_pair's_order": {"agree": 1, "disagree": 0}, "mean_difference": -0.085, "mean_absolute_difference_as_percent_of_the_mean_size": 3.1, "mean_absolute_difference_in_changes_between_members_as_percent_of_their_mean_size": 2.3}}}, {"quantity": "the peak of the total cross section for ionisation by electrons, in Å²", "methods_and_checks": ["The binary-encounter-Bethe (BEB) model, on PySCF's Hartree–Fock orbitals with its threshold moved to DFT's ionisation energy, or on G₀W₀'s levels from ωB97X-D3(BJ). Both have core potentials beyond Ne. On 1 measured peak cross section of a transition metal's compound, BEB on Hartree–Fock's levels is off by 0.30 Å² (2.0%), but that is too few to judge."], "members": [{"member": "MoCl4", "BEB on Hartree–Fock's levels": 15.7, "BEB on G₀W₀'s levels": 18.2}, {"member": "MoCl3(OMe)", "BEB on Hartree–Fock's levels": 16.8, "BEB on G₀W₀'s levels": 19.9}, {"member": "Mo(OMe)4", "note": "The methods disagree on the spin of Mo(OMe)4: the triplet is lower in PBE0-D3(BJ) and r²SCAN-D4, by up to 0.09 eV. The relaxed Mo(OMe)4 is taken as the singlet in every method.", "BEB on Hartree–Fock's levels": 21.8, "BEB on G₀W₀'s levels": 25.9}], "agreement": {"BEB on G₀W₀'s levels against BEB on Hartree–Fock's levels": {"on_each_member's_sign": {"agree": 3, "disagree": 0}, "on_each_pair's_order": {"agree": 3, "disagree": 0}, "mean_difference": 3.23, "mean_absolute_difference_as_percent_of_the_mean_size": 17.9, "mean_absolute_difference_in_changes_between_members_as_percent_of_their_mean_size": 26.2}}}, {"quantity": "the mean static electronic polarisability, in Å³", "methods_and_checks": ["ωB97M-V without its VV10 term, in PySCF, with all electrons in x2c-TZVPPall and diffuse functions. The polarisability is the electronic part alone, from the dipole in small static fields. The check that follows covers only the members that are marked as within it. On 16 measured polarisabilities (of hydrides, halides, three metallocenes and OsO4), ωB97M-V is off by a mean of 0.31 Å³ (3.6%), which passes the limit of 6% that was set beforehand, as do its trends."], "members": [{"member": "MoCl4", "ωB97M-V": 15.2}, {"member": "MoCl3(OMe)", "ωB97M-V": 15.5}, {"member": "Mo(OMe)4", "note": "The methods disagree on the spin of Mo(OMe)4: the triplet is lower in PBE0-D3(BJ) and r²SCAN-D4, by up to 0.09 eV. The relaxed Mo(OMe)4 is taken as the singlet in every method.", "ωB97M-V": 18.0}]}]}